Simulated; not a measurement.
{"material": "amorphous Ta₂O₅", "defect": "Sb in place of Ta", "method": "These results are calculated by density functional theory, in the hybrid HSE06 unless a key names another functional. The film is modelled by 6 periodic cells, with no surface, which were chosen from 8 for a low energy and a wide gap. First the learned potential PET-MAD-S 1.6 quenched them from the melt at about 70 K/ps, with springs to keep hot anions from pairing. r²SCAN then aged each by keeping whichever of over 100 local disturbances lowered it, and r²SCAN+rVV10 relaxed it to zero stress. Plain r²SCAN then relaxed its atoms once more. Each site is a random Ta atom of a cell. The film only relaxes about the defect, and isn't melted or annealed with it, so an impurity that was there during growth may be bonded otherwise. Our plane-wave PAW DFT code relaxed each charge at fixed volume and spin, first in r²SCAN (500 eV) from distorted starts and from the neighbouring charges' structures, and then in HSE06 (450 eV) from the best of those, at Γ. Spin–orbit coupling and zero-point motion are left out. Charged cells have Kumagai and Oba's correction, and vertical levels that of Gake et al., both in our own code, with the film's dielectric constants from perturbation theory in r²SCAN, at Γ in one to three of its cells.", "known_error": "In our tests, mostly on vacancies, H and main-group guests in oxides and nitrides, a site's thermodynamic level in HSE06 moved by 0.05 eV in VASP at the same structures (root mean square), by 0.2 in a cell four times as large, and by 0.2 with 60% more starts, which moved a mean of six sites by 0.1. Most hardly moved, and a few by 1 eV or more. Those starts moved HSE06's vertical levels by 0.4 eV, and formation energies in both HSE06 and r²SCAN by 0.2, apart from two sites in Si₃N₄. Where we compared them, HSE06's gaps of such cells lay from about 1.5 eV under measured ones (SiO₂ and AlN) to about 1 over (Nb₂O₅), so whether a level near an edge is in a real film's gap isn't settled.", "check_against_measurements": "In HSE06, eleven vertical levels in amorphous oxides were 0.9 eV from measured absorption, photoemission and detrapping energies (root mean square), which misses our bar of 0.6, though an absorption also has the attraction that these leave out. The error in a change was 1.2 eV, against 2.1 for predicting none. HSE06's thermodynamic levels in two silicate glasses failed against redox potentials in melts: under 80% of pairs were in order, and changes were worse than predicting none. A melt compensates each charge and these cells don't, and the errors follow the defect's charge, by about 1 eV for each unit.", "definitions": "A level is the Fermi level at which two relaxed charges are equal in energy, whatever barrier lies between them. A vertical level keeps the atoms of its first charge, and has no attraction between electron and hole. Each method's edges are its own highest filled and lowest empty levels of the same cell with nothing added. They can be tail states, and they and the film's own traps can lie on the miscoordinated atoms that a fast quench leaves. U is the level at which a charge gains an electron less that at which it loses one. It is given only at sites where every carrier is on or beside the defect, and the spin on the Sb changes in both steps with no bond between anions made or broken, so its mean needn't be the difference of the mean levels. A carrier counts as spread if under about half of it lies in a sphere of 15 atoms' volume. So small a cell can't hold a shallow, hydrogen-like state. A state with no unpaired electron is spin-restricted. Each method has its own state of each charge, which is the lowest that it found, except that one with a spread carrier has to be 0.7 eV lower to count, and one with a carrier trapped elsewhere 0.5 eV. Charges that weren't tried can be lower, as the film itself can trap further carriers. A bond is any contact within 0.45 Å of the covalent radii's sum that no third atom bridges at over 80°. Formation energies have the Fermi level at the method's own valence edge, and exchange atoms with rhombohedral Sb and bcc Ta. They leave out what the glass itself gained, where undoing the defect shows a gain. If the Sb held all the change, its formal valence would be the charge plus 5. An atom's spin or share is that in its Voronoi cell.", "charges_tried": ["+1", "0", "−1", "−2"], "site": "5 of 6", "place_angstrom": [3.06, 9.19, 9.05], "bonds_of_the_Ta_that_was_there_in_r2scan": "O at 1.85, O at 1.86, O at 1.91, O at 2.00, O at 2.20, O at 2.25 Å", "the_host_cells_atoms_by_number_of_bonds_in_r2scan": {"O": {"2": 46, "3": 28, "4": 1}, "Ta": {"5": 4, "6": 22, "7": 4}}, "structure_before_relaxing_made_from_the_r2scan_host": {"lattice_angstrom": [[11.188, -0.169, 0.145], [-0.169, 11.082, -0.002], [0.145, -0.003, 11.201]], "positions_angstrom": {"O1": [6.1, 0.51, 3.44], "O2": [3.11, 2.19, 7.35], "O3": [4.38, 4.87, 0.02], "O4": [6.13, 5.09, 5.58], "O5": [0.82, 10.47, 2.0], "O6": [4.6, 9.61, 4.82], "O7": [9.09, 10.78, 1.97], "O8": [0.57, 0.98, 8.39], "O9": [0.73, 4.13, 7.54], "O10": [9.71, 7.68, 3.4], "O11": [3.5, 2.63, 1.59], "O12": [9.59, 8.35, 9.29], "O13": [4.01, 9.97, 1.25], "O14": [8.76, 10.92, 9.41], "O15": [4.6, 9.09, 10.07], "O16": [3.33, 5.51, 2.93], "O17": [3.1, 0.1, 9.02], "O18": [5.71, 1.5, 1.23], "O19": [4.59, 2.23, 10.13], "O20": [6.05, 4.83, 8.09], "O21": [6.39, 0.8, 9.21], "O22": [9.71, 0.14, 6.88], "O23": [9.81, 6.3, 5.38], "O24": [10.11, 3.0, 6.06], "O25": [3.86, 6.84, 5.2], "O26": [0.37, 4.98, 4.87], "O27": [10.15, 3.55, 3.37], "O28": [6.95, 10.17, 12.5], "O29": [2.79, 3.98, 9.33], "O30": [-0.03, 6.55, 7.56], "O31": [8.14, 2.35, 8.05], "O32": [9.14, 8.61, 0.85], "O33": [0.93, 9.66, 8.52], "O34": [7.57, 3.11, 5.21], "O35": [7.09, 9.66, 7.77], "O36": [0.01, 6.6, 10.35], "O37": [0.49, 1.55, 3.14], "O38": [0.89, 6.17, 2.88], "O39": [8.79, 1.08, 3.94], "O40": [1.52, 7.44, 5.15], "O41": [5.89, 5.18, 2.36], "O42": [2.36, 9.25, 3.44], "O43": [8.45, 7.59, 7.0], "O44": [1.82, 1.86, 10.88], "O45": [2.09, 7.64, 9.39], "O46": [1.74, 10.23, 5.74], "O47": [2.69, 7.3, 1.06], "O48": [7.92, 6.28, 9.79], "O49": [4.79, 10.83, 7.16], "O50": [7.19, 0.45, 6.14], "O51": [6.9, 3.79, 10.48], "O52": [0.43, 8.21, 1.3], "O53": [1.65, 4.66, 0.56], "O54": [2.71, 4.32, 5.5], "O55": [5.72, 6.98, 11.16], "O56": [10.16, 5.57, 1.59], "O57": [7.99, 1.14, 0.3], "O58": [3.09, 0.8, 3.71], "O59": [7.5, 2.82, 2.52], "O60": [0.53, 1.07, 5.44], "O61": [8.24, 5.35, 3.58], "O62": [7.25, 9.03, 10.39], "O63": [5.06, 3.07, 3.88], "O64": [3.33, 8.65, 7.23], "O65": [7.87, 9.23, 5.02], "O66": [10.68, -0.37, -0.19], "O67": [5.18, 7.85, 2.11], "O68": [5.91, 7.12, 8.54], "O69": [3.61, 5.64, 7.52], "O70": [5.64, 2.48, 7.24], "O71": [10.62, 9.77, 4.23], "O72": [2.04, 9.85, 10.88], "O73": [10.64, 8.9, 6.71], "O74": [8.71, 4.79, 7.34], "O75": [5.92, 7.94, 6.22], "Ta76": [8.67, 10.23, 11.2], "Ta77": [4.54, 1.67, 2.87], "Ta78": [6.48, 2.0, 10.72], "Ta79": [6.83, 4.14, 3.71], "Ta80": [2.9, 3.38, -0.1], "Ta81": [3.0, 8.69, 5.35], "Ta82": [2.57, 3.99, 7.44], "Ta83": [1.21, 0.3, 10.06], "Ta84": [7.77, 7.99, 8.67], "Ta85": [10.18, 5.46, 3.55], "Ta86": [0.65, 6.26, 0.85], "Ta87": [8.11, 0.46, 7.83], "Ta88": [5.53, 8.94, 0.55], "Ta89": [11.35, 10.69, 7.07], "Ta90": [5.21, 6.3, 6.72], "Ta91": [6.24, 5.57, 9.9], "Ta92": [4.51, 6.12, 1.58], "Ta93": [7.18, 3.6, 6.96], "Ta94": [10.26, 9.18, 2.29], "Ta95": [4.57, 1.22, 8.19], "Ta96": [10.3, 2.02, 4.45], "Ta97": [7.61, 0.88, 2.38], "Ta98": [10.47, 4.8, 6.7], "Ta99": [0.14, 7.77, 8.89], "Ta100": [9.44, 8.26, 5.37], "Ta101": [1.36, 0.01, 3.9], "Ta102": [2.2, 5.79, 4.43], "Ta103": [6.16, 9.85, 5.91], "Ta104": [2.3, 9.15, 1.49], "Sb105": [3.06, 9.19, 9.05]}}, "gap_in_hse06_ev": 4.89, "gap_in_r2scan_ev": 3.77, "levels": [{"charges": "+1/0", "above_valence_edge_in_hse06_ev": 0.72, "below_conduction_edge_in_hse06_ev": 4.17, "above_valence_edge_in_r2scan_ev": 0.08, "notes_on_hse06": ["Here the spin changes on the atoms beside the Sb, and hardly on the Sb itself."]}, {"charges": "0/−1", "above_valence_edge_in_hse06_ev": 3.83, "below_conduction_edge_in_hse06_ev": 1.06, "above_valence_edge_in_r2scan_ev": 2.89}, {"charges": "−1/−2", "above_valence_edge_in_hse06_ev": 1.72, "below_conduction_edge_in_hse06_ev": 3.17, "above_valence_edge_in_r2scan_ev": 0.98}, {"charges": "0/−2", "above_valence_edge_in_hse06_ev": 2.77, "below_conduction_edge_in_hse06_ev": 2.11, "above_valence_edge_in_r2scan_ev": 1.93}], "vertical_levels": [{"from_charge": "+1", "to_charge": "0", "above_valence_edge_in_hse06_ev": 2.52, "below_conduction_edge_in_hse06_ev": 2.36}, {"from_charge": "−1", "to_charge": "0", "above_valence_edge_in_hse06_ev": 1.46, "below_conduction_edge_in_hse06_ev": 3.43}, {"from_charge": "−1", "to_charge": "−2", "above_valence_edge_in_hse06_ev": 3.79, "below_conduction_edge_in_hse06_ev": 1.1}, {"from_charge": "−2", "to_charge": "−1", "above_valence_edge_in_hse06_ev": 0.45, "below_conduction_edge_in_hse06_ev": 4.43}], "u_by_charge_in_hse06_ev": {"−1": -2.11}, "states_in_hse06": [{"charge": "+1", "unpaired_electrons": 1, "carriers": "on or beside the defect", "lowest_of_the_charges_tried_at_fermi_levels": "below 0.72 eV", "formation_energy_in_r2scan_ev": 6.0, "correction_included_in_hse06_ev": 0.05, "bonds_of_the_added_Sb": "O at 1.87, O at 1.93, O at 1.94, O at 1.99, O at 2.05, O at 2.15 Å", "atoms_with_most_spin": [{"atom": "O45", "spin": 0.74, "from_the_added_atom_angstrom": 2.0, "bonds": "Sb at 1.99, Ta at 2.21 Å"}, {"atom": "O36", "spin": 0.22, "from_the_added_atom_angstrom": 3.7, "bonds": "Ta at 1.92, Ta at 1.94 Å"}], "other_minima": [{"uncorrected_energy_over_this_in_hse06_ev": -0.22, "unpaired_electrons": 1, "carriers": "some trapped elsewhere in the film"}, {"uncorrected_energy_over_this_in_hse06_ev": 0.41, "unpaired_electrons": 1}], "unpaired_electrons_tried_in_either_method": [1], "starts": {"HSE06": 4, "r²SCAN": 9}, "largest_force_ev_per_angstrom": 0.028, "relaxed_positions_of_atoms_that_moved_over_0.15_angstrom": {"O36": [0.38, 6.96, 10.33], "O45": [2.15, 7.46, 9.12], "O52": [0.46, 8.23, 1.45], "O73": [10.73, 8.82, 6.83], "Ta99": [0.03, 7.89, 8.69]}}, {"charge": "0", "unpaired_electrons": 0, "lowest_of_the_charges_tried_at_fermi_levels": "above 0.72 eV and below 2.77 eV", "formation_energy_in_r2scan_ev": 6.09, "bonds_of_the_added_Sb": "O at 1.88, O at 1.89, O at 1.94, O at 1.94, O at 2.10, O at 2.17 Å", "unpaired_electrons_tried_in_either_method": [0], "starts": {"HSE06": 1, "r²SCAN": 11}, "largest_force_ev_per_angstrom": 0.04}, {"charge": "−1", "unpaired_electrons": 1, "carriers": "on or beside the defect", "formation_energy_in_r2scan_ev": 8.97, "correction_included_in_hse06_ev": 0.03, "bonds_of_the_added_Sb": "O at 1.91, O at 1.95, O at 1.99, O at 2.02 Å", "atoms_with_most_spin": [{"atom": "Sb105", "spin": 0.39}, {"atom": "O15", "spin": 0.14, "from_the_added_atom_angstrom": 1.9, "bonds": "Ta at 1.88, Sb at 1.95 Å"}, {"atom": "O64", "spin": 0.13, "from_the_added_atom_angstrom": 2.0, "bonds": "Ta at 1.92, Sb at 1.99, Ta at 2.37 Å"}], "other_minima": [{"uncorrected_energy_over_this_in_hse06_ev": 0.07, "unpaired_electrons": 1}], "unpaired_electrons_tried_in_either_method": [1], "starts": {"HSE06": 2, "r²SCAN": 11}, "largest_force_ev_per_angstrom": 0.021, "relaxed_positions_of_atoms_that_moved_over_0.15_angstrom": {"O2": [3.14, 1.91, 7.11], "O3": [4.28, 4.97, -0.07], "O6": [4.72, 9.38, 4.88], "O9": [0.67, 3.95, 7.44], "O12": [9.79, 8.43, 9.36], "O13": [4.05, 9.94, 1.41], "O15": [4.84, 9.24, 10.29], "O16": [3.29, 5.35, 2.81], "O17": [3.18, 0.25, 9.2], "O20": [5.98, 5.08, 7.97], "O22": [9.72, -0.05, 6.94], "O25": [3.9, 6.69, 4.95], "O29": [2.82, 3.71, 9.15], "O34": [7.41, 3.09, 5.26], "O36": [0.07, 6.77, 10.37], "O38": [0.9, 5.99, 2.84], "O40": [1.57, 7.31, 5.03], "O43": [8.61, 7.69, 7.07], "O45": [2.17, 7.51, 9.33], "O48": [7.56, 6.5, 9.48], "O49": [4.74, 10.61, 7.26], "O51": [6.77, 3.91, 10.33], "O52": [0.46, 8.17, 1.46], "O53": [1.59, 4.67, 0.38], "O54": [2.56, 4.04, 5.29], "O62": [7.39, 9.07, 10.52], "O64": [3.39, 8.07, 6.98], "O68": [4.8, 6.95, 8.79], "O69": [3.38, 5.35, 7.25], "O70": [5.55, 2.6, 7.43], "O73": [10.83, 8.76, 6.71], "O75": [5.98, 7.84, 6.63], "Ta76": [8.76, 10.35, 11.26], "Ta80": [2.81, 3.3, -0.2], "Ta81": [2.96, 8.62, 5.19], "Ta82": [2.49, 3.69, 7.25], "Ta83": [1.31, 0.2, 9.98], "Ta84": [8.06, 8.17, 8.79], "Ta88": [5.62, 8.96, 0.7], "Ta90": [4.92, 6.29, 6.65], "Ta91": [5.9, 5.65, 9.85], "Ta93": [7.04, 3.66, 6.97], "Ta95": [4.52, 1.07, 8.2], "Ta99": [0.34, 7.78, 8.8], "Ta102": [2.2, 5.62, 4.34], "Ta103": [6.22, 9.69, 6.02], "Sb105": [3.66, 8.62, 8.87]}}, {"charge": "−2", "unpaired_electrons": 0, "carriers": "on or beside the defect", "lowest_of_the_charges_tried_at_fermi_levels": "above 2.77 eV", "formation_energy_in_r2scan_ev": 9.95, "correction_included_in_hse06_ev": 0.04, "bonds_of_the_added_Sb": "O at 1.93, O at 1.96, O at 2.04 Å", "unpaired_electrons_tried_in_either_method": [0, 2], "starts": {"HSE06": 1, "r²SCAN": 30}, "largest_force_ev_per_angstrom": 0.041, "relaxed_positions_of_atoms_that_moved_over_0.15_angstrom": {"O2": [3.09, 1.96, 7.15], "O4": [5.98, 5.03, 5.54], "O6": [4.72, 9.36, 4.86], "O7": [9.24, 10.92, 1.97], "O9": [0.63, 3.98, 7.47], "O12": [9.77, 8.44, 9.37], "O13": [3.43, 10.96, 1.83], "O15": [4.46, 9.29, 11.48], "O16": [3.32, 5.33, 2.87], "O17": [3.18, 0.28, 9.22], "O20": [6.0, 5.0, 7.98], "O22": [9.69, -0.09, 6.96], "O25": [3.89, 6.7, 5.01], "O28": [7.1, 10.17, 12.74], "O29": [2.8, 3.77, 9.18], "O30": [-0.08, 6.43, 7.66], "O32": [9.23, 8.7, 0.94], "O34": [7.42, 3.06, 5.22], "O36": [0.11, 6.88, 10.46], "O38": [0.93, 5.99, 2.87], "O40": [1.56, 7.31, 5.08], "O43": [8.59, 7.71, 7.06], "O45": [2.18, 7.47, 9.22], "O48": [7.59, 6.49, 9.46], "O49": [4.73, 10.69, 7.17], "O51": [6.82, 3.87, 10.36], "O52": [0.6, 8.28, 1.53], "O53": [1.65, 4.75, 0.41], "O54": [2.54, 4.06, 5.33], "O55": [5.95, 6.89, 11.33], "O56": [10.2, 5.72, 1.6], "O58": [3.1, 1.02, 4.08], "O62": [7.34, 9.04, 10.51], "O63": [5.06, 3.0, 3.66], "O64": [3.35, 8.24, 7.04], "O67": [5.19, 7.8, 2.33], "O68": [4.85, 6.87, 8.84], "O69": [3.38, 5.39, 7.27], "O70": [5.56, 2.56, 7.38], "O73": [10.81, 8.75, 6.69], "O75": [5.94, 7.81, 6.63], "Ta76": [8.83, 10.36, 11.26], "Ta77": [4.38, 1.47, 2.7], "Ta79": [6.67, 4.04, 3.69], "Ta82": [2.46, 3.73, 7.29], "Ta83": [1.33, 0.26, 9.95], "Ta84": [8.06, 8.16, 8.75], "Ta86": [0.76, 6.38, 0.92], "Ta88": [5.93, 8.75, 0.85], "Ta90": [4.96, 6.22, 6.64], "Ta91": [5.96, 5.58, 9.86], "Ta99": [0.36, 7.78, 8.84], "Ta101": [1.49, 0.09, 3.95], "Ta102": [2.17, 5.63, 4.37], "Ta103": [6.19, 9.67, 6.0], "Ta104": [2.48, 9.36, 1.4], "Sb105": [3.74, 8.58, 8.93]}}]}